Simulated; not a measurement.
{"formula": "TlAuVCl6", "space_group": "P1", "property": "effective masses", "method": {"name": "r²SCAN+U+rVV10 without spin–orbit coupling or phonons, as the bare bands' conductivity masses, averaged over each edge's carriers at 300 K", "program": "The DFT code and BoltzTraP2 26.3.1"}, "notes": ["A carrier's mass is the harmonic mean over directions.", "The distance to the next band is the least at one k-point, among the states within 0.1 eV of the edge.", "A density-of-states mass is that of one band with both spins which would hold as many carriers.", "Spin–orbit coupling on its heavy atoms can change the masses markedly.", "The moments are held in their order, which a real crystal may have lost at 300 K. Another order, even of nearly the same energy, can halve or double a heavy mass.", "Values are capped at 50 mₑ. A heavier mass is only rough, and the interpolation's noise can make it far too light.", "These masses can depend strongly on the U, and with the same U two codes differed by a quarter in one of our tests. Real carriers in such a crystal may hop as small polarons, which are left out.", "Coordinates of k are in the reciprocal axes of the conventional cell.", "The remaining notes are on the crystal's structure and ground state.", "In our tests on five chlorides and bromides, the gap in r²SCAN with a U was up to 1.5 eV too narrow.", "r²SCAN+U+rVV10 can choose the wrong magnetic order, or give one to a crystal that really has none.", "A U can give moments to a compound with one d electron that really has none, as it does the metal SrVO₃, and VO₂, whose ions really pair."], "caution": "Some of these results are doubtful; see the notes after them.", "structure": {"cell": {"a": 6.495, "b": 6.685, "c": 6.775, "alpha": 122.1, "beta": 99.35, "gamma": 97.19}, "sites": [["Tl", "1a", 0, 0, 0], ["Au", "1a", 0.0928, 0.277, 0.7688], ["V", "1a", 0.655, 0.5592, 0.2996], ["Cl", "1a", 0.306, 0.6216, 0.1235], ["Cl", "1a", 0.4883, 0.1929, 0.2044], ["Cl", "1a", 0.5533, 0.773, 0.6363], ["Cl", "1a", 0.7001, 0.4263, -0.0642], ["Cl", "1a", 0.8622, 0.9644, 0.4019], ["Cl", "1a", 0.9742, 0.5369, 0.4722]], "relaxed_in": "r²SCAN+U+rVV10 (U = 1 eV on V)", "starting_structure": "a calculated one from the Alexandria database"}, "values": {"electron_mass_mₑ": 7.8, "electron_masses_by_direction_mₑ": {"at 6° from a": 4.5, "at 12° from [011]": 6.6, "along [01−1]": "over 50"}, "electron_density_of_states_mass_mₑ": 6.1, "effective_density_of_conduction_states_at_300_K_per_cm3": 3.8e+20, "conduction_bottom_at": "near k = (0.01, 0.19, −0.23)", "distance_to_the_next_conduction_band_of_its_spin_eV": 0.16, "distance_to_the_conduction_bottom_of_the_other_spin_eV": 1.01, "hole_mass_mₑ": 2.6, "hole_masses_by_direction_mₑ": {"at 10° from [011]": 1.5, "at 9° from the normal to the bc plane": 2.7, "at 9° from [01−1]": 11}, "hole_density_of_states_mass_mₑ": 2.8, "effective_density_of_valence_states_at_300_K_per_cm3": 1.2e+20, "valence_top_at": "near k = (−0.57, 0.15, 0.36)", "distance_to_the_next_valence_band_of_its_spin_eV": 0.16, "distance_to_the_valence_top_of_the_other_spin_eV": 0.19}, "ground_state": {"method": "r²SCAN+U+rVV10", "program": "dft", "energy_above_hull_meV_per_atom": 106, "magnetic_order": "ferromagnetic", "kind_of_order_is_decided_in_this_method": false}, "notes_on_the_results": {"notes": ["Electrons, whose edge lies at a point near k = (0.01, 0.19, −0.23): 4.55 mₑ at 6° from a, 6.56 at 12° from [011] and 75 along [01−1], with a harmonic mean of 7.78. Their density-of-states mass, that of one band with both spins which would hold as many carriers as all their valleys do, is 6.14 mₑ. At the edge's own wavevector, the next band of its spin lies 0.31 eV higher. Among the states within 0.1 eV of the edge, that vertical distance falls to about 0.16 eV. The other spin's edge lies about 1.01 eV higher.", "HSE06 puts the conduction bottom near k = (0, 0.33, −0.33), so the electrons' masses may differ from these.", "HSE06 puts the valence top at zone-boundary point k = (0.5, 0, −0.5), so the holes' masses may differ from these.", "The gap of these bands, 0.75 eV, is well under HSE06's, 1.68, but HSE06 can overstate the gaps of such compounds, so either may be the nearer.", "The remaining notes are on the crystal's structure and ground state.", "The crystal's relaxation moved far from the starting structure.", "The magnetic order is undecided, since the lowest states are too close to rank with confidence.", "The gap depends on the order: in r²SCAN+U+rVV10 and on the same k-points, another state, with opposed spins and no net moment, has a gap that is 0.16 eV wider."], "on_the_method": {"known_error": "We have no test on magnets or on bands as narrow as its electrons', whose masses depend strongly on the functional and the U, and whose real carriers often hop as small polarons."}}, "run_times": {"this_property": ["r²SCAN+U+rVV10 single point with band energies, 6 runs (9 atoms, 180 k-points, spin-polarised): from 30 s (bands at 2 k-points) to 74 s (bands at 295 k-points) on 16 vCPUs, summing to 5.4 min.", "BoltzTraP2, band interpolation and Boltzmann transport (9 atoms, 5 bands, 636 irreducible k-points): 10 s on 4 vCPUs (Intel Xeon).", "Together these used 87 vCPU-minutes."]}}